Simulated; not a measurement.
{"formula": "Sr2Ir5Ge4", "space_group": "Fmmm", "property": "plasma frequency and Fermi velocity", "method": {"name": "r²SCAN", "program": "The DFT code and BoltzTraP2 26.3.1", "known_error": "In our tests on 28 metals, its plasma frequencies missed the measured ones by 13% in the median and were mostly too high, most of all in the magnets Fe and FeSn, at 1.7 and 2.6 times the measured."}, "notes": ["BoltzTraP2 interpolated the bands from 3780 irreducible k-points. The sums over the Fermi surface are at 300 K, without spin–orbit coupling. The plasma frequency is Drude's, unscreened. All electrons are taken to have one mean free path λ, which isn't calculated. Correlations that make electrons heavier are left out."], "values": {"plasma_frequency_eV": 4.01, "rms_fermi_velocity_1e5_m_per_s": 5.65, "resistivity_times_mean_free_path_1e-16_ohm_m2": 19.7, "lowest_plasma_frequency_eV": 1.8, "highest_plasma_frequency_eV": 6.12, "resistivity_times_mean_free_path_along_best_axis_1e-16_ohm_m2": 9.67, "resistivity_times_mean_free_path_along_worst_axis_1e-16_ohm_m2": 59.0}, "structure": {"cell": {"a": 5.742, "b": 10.064, "c": 14.508}, "sites": [["Sr", "8i", 0, 0, 0.374], ["Ir", "4a", 0, 0, 0], ["Ir", "8e", 0.25, 0.25, 0], ["Ir", "8f", 0.25, 0.25, 0.25], ["Ge", "16m", 0, 0.1627, 0.1279]], "relaxed_in": "r²SCAN", "starting_structure": "a calculated one from the Alexandria database"}, "ground_state": {"method": "r²SCAN", "program": "dft", "energy_above_hull_meV_per_atom": 67, "magnetic_order": "none"}, "notes_on_the_results": {"notes": ["The plasma frequency is 6.12 eV along c, 2.73 along a and 1.80 along b, with a root mean square of 4.01. On their own k-mesh, these sums have 0.37 states per eV and atom at the Fermi level.", "The resistivity times λ is 9.67 × 10⁻¹⁶ Ω m² along c, 31.2 along a and 59.0 along b, with a harmonic mean of 19.7."]}, "run_times": {"this_property": ["r²SCAN single point with band energies, 11 runs (11 atoms, 240 k-points): from 12 s (bands at 77 k-points) to 41 s (bands at 1,260 k-points) on 16 vCPUs, summing to 5.0 min.", "BoltzTraP2, band interpolation and Boltzmann transport, 4 runs (11 atoms, 4 bands): from 3 s (77 irreducible k-points) to 9 s (1,323 irreducible k-points) on 4 vCPUs, summing to 20 s.", "BoltzTraP2, band interpolation and Boltzmann transport (11 atoms, 4 bands, 3,780 irreducible k-points): 44 s on 32 vCPUs (Intel Xeon).", "Together these used 1.7 vCPU-hours."]}}